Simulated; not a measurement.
{"formula": "SrPdF4", "space_group": "I4/mcm", "property": "surface energy and band edges", "of": {"face": "(1 1 2)", "termination": "F, with 2 F at 0.43 Å beneath it as cut"}, "method": {"name": "r²SCAN on a slab, with HSE06 for the band edges that are marked so", "program": "dft", "known_error": "In our tests on ten faces, ionisation energies were on average 0.4 eV off in HSE06 and 0.8 in r²SCAN, and up to 1.1 and 1.7 too low (MgO), and seven faces' affinities 0.3 and 0.4 eV off on average, and up to 0.9 and 1.2; the surface energy is untested."}, "notes": ["The band edges are the crystal's own, and leave out the face's states in the gap.", "The cut breaks 7.2 Sr–F (2.50 Å) and 3.6 Pd–F (1.99 Å) bonds per nm², for the two new faces together.", "The slab is bare and stoichiometric. A learned potential (PET-OMat) chose its cut and starting positions, from which r²SCAN relaxed it, with its middle held. A reconstruction may have been missed.", "The remaining notes are on the crystal's structure and ground state.", "In our tests on compounds of Rh, Ir, Pd, Pt or Au with oxygen or a halogen, the gap in r²SCAN was typically 30 to 50% narrower than HSE06's, which may itself be too wide."], "values": {"surface_energy_J_per_m2": 0.73, "ionisation_energy_eV": 6.11, "electron_affinity_eV": 4.43, "ionisation_energy_hse06_eV": 7.16, "electron_affinity_hse06_eV": 3.55, "gap_at_face_eV": 0.19, "filled_surface_states_above_valence_top_eV": 0.19, "empty_surface_states_below_conduction_bottom_eV": 1.31, "tensile_surface_stress_averaged_over_directions_N_per_m": 1.0, "outer_atoms_move_out_from_slab_middle_A": {"F": -0.1}}, "structure": {"cell": {"a": 5.826, "c": 10.68}, "sites": [["Sr", "4a", 0, 0, 0.25], ["Pd", "4d", 0, 0.5, 0], ["F", "16l", 0.1699, 0.6699, 0.1318]], "relaxed_in": "r²SCAN", "starting_structure": "a calculated one from the Materials Project", "slab": {"atoms": 72, "thickness_A": 19.6, "surface_cell": {"a": 6.74, "b": 8.24, "gamma": 90.0}}}, "ground_state": {"method": "r²SCAN", "program": "dft", "energy_above_hull_meV_per_atom": 0, "magnetic_order": "none"}, "notes_on_the_results": {"notes": ["Another cut of this face gives 0.7 J/m²."]}, "run_times": {"this_property": ["The learned potential PET-OMat, first guess at the structure, which DFT may not use (12 atoms): 7 s on 4 vCPUs (AMD EPYC).", "The learned potential PET-OMat, screening and relaxations of candidate slabs, 4 runs (at most 128 atoms): from 1.8 min (1 face) to 7.8 min (12 faces) on 16 vCPUs, summing to 15 min.", "r²SCAN relaxation in a fixed cell, 8 runs (cell with vacuum): from 37 s (72 atoms, 6 k-points, 4 steps) to 68 s (72 atoms, 12 k-points, 5 steps) on 16 vCPUs (Intel Xeon), summing to 6.5 min.", "r²SCAN single point, 9 runs: from 14 s (12 atoms, 54 k-points) to 73 s (48 atoms, 8 k-points, cell with vacuum) on 4 vCPUs (Intel Xeon), summing to 6.2 min.", "r²SCAN single point, 12 runs: from 15 s (60 atoms, 9 k-points, cell with vacuum) to 3.2 min (60 atoms, 81 k-points, cell with vacuum) on 16 vCPUs, summing to 9.3 min.", "r²SCAN single point with band energies, 4 runs (cell with vacuum): from 71 s (72 atoms, 9 k-points, bands at 16 k-points) to 3.0 min (72 atoms, 20 k-points, bands at 16 k-points) on 16 vCPUs (Intel Xeon), summing to 7.2 min.", "r²SCAN single point with band energies (12 atoms, 75 k-points, bands at 1 k-point): 12 s on 4 vCPUs (Intel Xeon).", "HSE06 single point with band energies (12 atoms, 75 k-points, bands at 2 k-points): 28 s on 16 vCPUs (Intel Xeon).", "HSE06 single point, 4 runs (cell with vacuum): from 60 s (36 atoms, 6 k-points) to 2.6 min (48 atoms, 6 k-points) on 16 vCPUs (Intel Xeon), summing to 7.0 min.", "Together these used 12 vCPU-hours.", "These runs were for 5 cuts of its faces together."]}}